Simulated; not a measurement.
{"formula": "V4CrNi", "space_group": "P4/mmm", "property": "a calculation that gave no result", "of": {"calculation": "a metal's optical spectrum", "settings": {"wavelength": 633, "thickness": 10, "windows": true}}, "method": {"name": "a metal's optical spectrum, for the crystal as relaxed in r²SCAN", "program": "dft"}, "notes": ["The remaining notes are on the crystal's structure and ground state.", "r²SCAN puts the magnetic metals Cr, Fe and Co too low in energy beside many of their compounds, so one that has been made can seem unstable, most of all where that element is among its competing phases.", "r²SCAN can give a metal moments that are too large, or that the real one lacks, and can choose the wrong order."], "structure": {"cell": {"a": 2.938, "c": 8.737}, "sites": [["V", "2g", 0, 0, 0.335], ["V", "2h", 0.5, 0.5, 0.1625], ["Cr", "1a", 0, 0, 0], ["Ni", "1d", 0.5, 0.5, 0.5]], "relaxed_in": "r²SCAN", "starting_structure": "a calculated one from the Alexandria database"}, "ground_state": {"method": "r²SCAN", "program": "dft", "energy_above_hull_meV_per_atom": 84, "magnetic_order": "antiferromagnetic"}, "notes_on_the_results": {"notes": ["The electrons settled in another state when the spectrum was calculated."]}, "run_times": {"this_calculation": ["r²SCAN single point with independent-particle optics (12 atoms, 576 k-points, 109 empty bands, k·p interpolation between the k-points, spin-polarised): 31 min on 32 vCPUs (Intel Xeon)."]}}